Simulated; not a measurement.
{"formula": "K3Cr2P3S12", "space_group": "P2_1/c", "property": "the band gap in LAK, TASK, mTASK or HLE17, semilocal stand-ins for a hybrid", "method": {"name": "a meta-GGA made for gaps, starting from the crystal as relaxed in r²SCAN+rVV10", "program": "VASP 6.6.1", "settings": {"functional": "TASK"}, "run_in": "TASK", "in_general": "Each meta-GGA is self-consistent on the ground state's structure and magnetic order, without spin–orbit coupling. Against measured gaps, our mean signed errors for s–p semiconductors and for insulators over 4.5 eV were: TASK +0.1 and −0.5 eV, mTASK +0.4 and +0.5, LAK −0.2 and −2.4, HLE17 −0.3 and −1.7, and r²SCAN −0.6 and −2.5. All were low for oxides with empty d shells, and TASK averaged −0.7 in oxides and fluorides. VASP gives the levels, and our own scripts find the band edges. Any check in GPAW calls Libxc through a wrapper of our own for LAK and HLE17, and makes some of its PAW files afresh."}, "values": {"band_gap_in_TASK_in_eV": 1.97, "excess_of_the_least_direct_gap_over_the_band_gap_in_TASK_in_eV": 0.01}, "structure": {"cell": {"a": 9.711, "b": 11.987, "c": 19.288, "beta": 113.69}, "sites": [["K", "4e", 0.1938, 0.1324, 0.1998], ["K", "4e", 0.2786, 0.0723, 0.5455], ["K", "4e", 0.2996, 0.0742, 0.8813], ["Cr", "4e", 0.2394, 0.7249, 0.7911], ["Cr", "4e", 0.2261, 0.7169, 0.6028], ["P", "4e", 0.0268, 0.1801, 0.3522], ["P", "4e", 0.2471, 0.7444, 0.4491], ["P", "4e", 0.4867, 0.6216, 0.7468], ["S", "4e", 0.0621, 0.6553, 0.6667], ["S", "4e", 0.0571, 0.6262, 0.0719], ["S", "4e", 0.0845, 0.6117, 0.2527], ["S", "4e", 0.1156, 0.6492, 0.8669], ["S", "4e", 0.1202, 0.6299, 0.477], ["S", "4e", 0.2476, 0.1714, 0.3877], ["S", "4e", 0.2915, 0.1142, 0.7114], ["S", "4e", 0.3918, 0.6797, 0.4061], ["S", "4e", 0.3827, 0.553, 0.6405], ["S", "4e", 0.3741, 0.684, 0.0507], ["S", "4e", 0.3973, 0.7147, 0.2272], ["S", "4e", 0.3935, 0.5593, 0.8171]], "relaxed_in": "r²SCAN+rVV10", "starting_structure": "a measured one from the Crystallography Open Database"}, "notes_on_the_results": {"notes": ["Band gap in TASK, by VASP, on the structure and in the magnetic order that r²SCAN+rVV10 gave: 1.97 eV, indirect, from the zone-boundary point k = (0.5, 0, 0) to the zone-boundary point k = (0, 0.5, 0). The least direct gap is 1.98 eV, at the zone-boundary point k = (0, 0.5, 0). Here k is in the reciprocal axes of the conventional cell.", "Band gap in r²SCAN+rVV10 itself, by our DFT code in the ground state: 2.15 eV, indirect, from the zone-boundary point k = (0.5, 0, 0) to the zone-boundary point k = (0, 0.5, 0).", "Moments within atomic spheres in TASK: Cr 2.97 μB (r²SCAN+rVV10 has 2.72)."]}, "run_times": {"this_calculation": ["VASP, TASK ground state and band-edge search, including its r²SCAN start (80 atoms, 6 k-points, spin-polarised): 12 h on 60 vCPUs (Intel Xeon)."]}}